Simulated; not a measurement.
{"formula": "CaBi2F12", "space_group": "P-1", "property": "lattice thermal conductivity", "of": {"temperature_K": 300}, "method": {"name": "the phonons' Boltzmann equation with three-phonon, four-phonon and isotope scattering, and wave-like tunnelling between branches, on forces from r²SCAN+rVV10", "program": "The DFT code, phono3py 4.13 and FourPhonon 1.3, with our own scripts for the force constants", "known_error": "In our tests near 300 K, some in PBEsol, crystals that were too anharmonic for this method or had imaginary modes came out at 0.3 to 4 times the measured value."}, "notes": ["The crystal is taken as perfectly ordered, and any mixing of its elements on one kind of site, as in a solid solution, would usually lower the conductivity, and greatly if their masses differ widely.", "An element's sites are numbered in the order in which the structure lists them.", "Wavevectors q are in the reciprocal axes of the conventional cell.", "The vibrations are calculated without spin–orbit coupling, which can shift them with such heavy atoms.", "The remaining notes are on the crystal's structure and ground state.", "The gap of a halide in r²SCAN+rVV10 is typically 25 to 35% too narrow, by our tests."], "caution": "Some of these results are doubtful; see the notes after them.", "structure": {"cell": {"a": 5.082, "b": 5.732, "c": 8.792, "alpha": 104.57, "beta": 91.19, "gamma": 115.88}, "sites": [["Ca", "1a", 0, 0, 0], ["Bi", "2i", 0.2259, 0.4734, 0.7163], ["F", "2i", 0.1864, 0.7316, 0.6163], ["F", "2i", 0.1999, 0.7559, 0.2877], ["F", "2i", 0.2156, 0.7254, 0.9275], ["F", "2i", 0.2892, 0.2653, 0.8595], ["F", "2i", 0.2976, 0.2461, 0.531], ["F", "2i", 0.3304, 0.2846, 0.2187]], "relaxed_in": "r²SCAN+rVV10", "starting_structure": "a guess, made by putting other elements into another crystal's structure, and relaxing or resizing it with learned potentials"}, "values": {"conductivity_W_per_m_K": null}, "ground_state": {"method": "r²SCAN+rVV10", "program": "dft", "energy_above_hull_meV_per_atom": 0, "magnetic_order": "none"}, "notes_on_the_results": {"notes": ["The conductivity isn't settled, since at 300 K the calculated widths of its phonons are on average 11.0% of their frequencies, and we trust this perturbation theory only up to 8%. Without four-phonon scattering, whose calculated rates are unsure once they are so high, the mean width would be 7.2%. The fitted force constants give no imaginary phonon.", "Much of the heat would pass by tunnelling between modes, which this method overestimates in a crystal of weakly bound layers, chains or molecules. The solution itself came to 0.73 W/(m K), as a mean over directions. That and the figures below may be far off, and count as no values. In our tests, crystals that were too anharmonic mostly came out at 0.4 to 0.9 times their measured conductivities, but CuI at 4 times. The force constants were fitted to the forces in 142 randomly displaced supercells, with Born charges found by perturbation theory with r²SCAN.", "By direction, the solution came to 0.68 W/(m K) along a, 0.65 along b and 0.84 along c. The lowest isn't settled, since much of it is tunnelling between modes, which this method overestimates across weakly bound layers or chains.", "The heat capacity is 2.38 MJ/(m³ K). In displacements as large as classical thermal motion's, the cubic forces are 20% of the harmonic ones. The strongest bonds set that figure, which says little of a loosely held atom. Over all the modes, most of which carry little heat, the phonons' widths are on average 11.0% of their frequencies, and would be 7.2% without four-phonon scattering. Four-phonon collisions make 26% of the scattering of those that carry the heat.", "Half of the heat is carried by phonons below 33 cm⁻¹, and nine tenths below 243, in a spectrum that reaches 612 and whose widest gap runs from 336 to 461. Half is carried by free paths of over 1.4 nm, in modes that hold 2.3% of the heat capacity. Half is carried by phonons that are faster than 1.3 km/s, and half by those that live longer than 1.4 ps. These medians follow whichever modes still carry the heat, so more scattering can raise them.", "By frequency, in steps of 100 cm⁻¹ from zero, the shares of the heat are 69, 16, 7, 1, 1 and 5%. By branch, counted from the lowest at each wavevector, the first 6 carry 17, 20, 20, 3, 2 and 2%, and the other 39 together 36%.", "These are the 8 modes with the largest shares of the heat on this mesh of 495 wavevectors, each with its number of equivalent wavevectors, its frequency, speed and lifetime, and their joint share: branch 3 at q = (0, 1/9, 0), ×2, 19 cm⁻¹, 2.5 km/s, 8.4 ps, 2.2%; branch 3 at q = (0, 0, 1/5), ×2, 21 cm⁻¹, 2.5 km/s, 6.6 ps, 2.0%; branch 3 at q = (1/11, −1/9, 0), ×2, 19 cm⁻¹, 2.6 km/s, 5.8 ps, 1.7%; branch 1 at q = (1/11, 0, 0), ×2, 9 cm⁻¹, 1.5 km/s, 18 ps, 1.7%; branch 3 at q = (1/11, 0, 0), ×2, 16 cm⁻¹, 2.4 km/s, 6.9 ps, 1.6%; branch 2 at q = (1/11, 0, 0), ×2, 10 cm⁻¹, 1.9 km/s, 10 ps, 1.5%; branch 2 at q = (1/11, −1/9, 0), ×2, 10 cm⁻¹, 1.6 km/s, 14 ps, 1.5%; branch 2 at q = (0, 0, 1/5), ×2, 13 cm⁻¹, 1.7 km/s, 7.7 ps, 1.2%. The modes nearest Γ also stand for the longer waves that the mesh misses, so their shares, and those of the lowest frequencies, depend on the mesh. The four-phonon rates are sampled at random, so the lifetime and share of a mode that is scattered mostly that way can be far off.", "It would be 19% higher without four-phonon scattering, the same with one isotope of each element, and the same by relaxation times. Tunnelling between modes gives 58% of it, or 0.42 W/(m K), which is left out of the shares of the heat above. Our own correction for the longest sound waves, which phono3py's mesh samples poorly, gives 5% of the conductivity. In grains of 100 nm, whose walls scatter every phonon, it is 0.71 W/(m K), or 97% as much. That includes 0.43 W/(m K) of tunnelling, which was calculated again with the walls' scattering added to the modes' widths. Of the heat in those grains, tunnelling aside, half is carried below 36 cm⁻¹ and nine tenths below 254, and the lowest three branches carry 55%. Tunnelling isn't calculated again for the mean values without four-phonon scattering and with one isotope of each element, but is held at 0.42 W/(m K).", "By the fitted force constants, the lowest optical mode at Γ is 55 cm⁻¹, with 62% of its kinetic energy on Bi and 38% on F (11% on F2); and the lowest mode of the waves that double the cell, at q = (0, 1/2, 1/2), is 12 cm⁻¹, moving the atoms mostly along a, with 63% of its kinetic energy on Bi and 29% on F. Under 40 cm⁻¹ the fit can be off by tens of cm⁻¹, and can hide a weak instability. A mode can be low because its atoms are heavy, so these shares needn't show which atom is held most loosely.", "At 300 K its phonons are strongly damped. Heat then also shifts their frequencies, which is left out, and can change the value by a third or more.", "In its harmonic spectrum, by frozen waves, a mode at Γ or on the zone's boundary is too soft, beside the calculation's noise, to be sure of its frequency or that it's real."]}, "run_times": {"this_property": ["Drawing of randomly displaced supercells: 3 s on 4 vCPUs (AMD EPYC).", "r²SCAN+rVV10 single point, 146 runs: from 5 s (60 atoms, 6 k-points) to 18 s (75 atoms, 2×2×2 k-mesh) on 16 vCPUs (AMD EPYC), summing to 25 min.", "r²SCAN DFPT permittivity and Born charges with their ground state (15 atoms, 48 k-points, further k-points of its own for the field's response): 26 s on 16 vCPUs (AMD EPYC).", "phono3py and FourPhonon, phonon Boltzmann transport with three-phonon scattering and randomly sampled four-phonon processes, after a fit of force constants to given forces (15 atoms, 495 three-phonon q-points): 15 min on 16 vCPUs (AMD EPYC).", "Together these used 11 vCPU-hours."]}}